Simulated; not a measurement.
{"material": "amorphous SiO₂/largely crystalline HfO₂ with an oxide layer of 75% Yb and 25% Ba", "family": "dipole layers between amorphous silica and largely crystalline hafnia", "design": {"dopant": "Ba", "codopant": "Yb", "share": 75}, "added_cations_1e14_per_cm2": {"Ba": 1.81, "Yb": 5.44}, "method": "Learned potentials made this structure. NEP89 quenched the two films, and PET-MAD relaxed them, and then, with every mass set to 25 u, melted the middle of the stack at 5000 K, held it at 3200 K for 4.5 ps, cooled it to 1400 K in 9 ps and then to 100 K, and relaxed it. r²SCAN in VASP at 420 eV (PAW, Γ point, dipole correction) then relaxed it for up to 12 steps, towards 0.12 eV/Å. Atoms tagged 0 stayed where the potentials put them, and those tagged 2 moved as one body. A threshold shift is the vacuum step of a blank, which is the same stack with a layer of HfO₂, less this stack's. The learned potential is poor for open 4f shells, so it melted Lu in place of Yb, and only the DFT relaxation tells the two apart. There Yb is trivalent, with its 4f electrons held in the core, so their levels are left out of the gap. Our DFT code has no PAW file of Eu, Gd or Yb with 4f in the core, so VASP calculated these cells. The undoped ones are our DFT code's.", "check_against_measurements": "This method missed its check: for six elements, differences between mean shifts were 0.32 V off, where 0.25 was allowed and predicting no change gives 0.44. That supports a large change's direction, and not its size. The other quantities are unchecked. No measured shift was compared for Ba. No measured shift was compared for Yb.", "limits": "There is no silicon channel, gate metal or fixed charge, and the layer was put at the interface by hand. The potentials have no explicit long-range electrostatics. PET-MAD's energies favour large dipoles more than r²SCAN's do, so it probably exaggerates differences between layers. The slab's free faces can set its gap. The melt's height is fixed by an assumed volume for each oxide, which the added thickness mostly repeats.", "note": "This is one small glass. Its step scatters from glass to glass by 0.6 to 1.2 V, depending on the layer, so only the mean of many is a prediction. A state's shares are of its weight inside VASP's PAW spheres, and another division would give other shares.", "zero_of_the_shifts": "The blank only adds HfO₂ to HfO₂, which should shift nothing, yet its vacuum step lies 0.26 ± 0.05 V from that of the stack with no layer, for an unknown cause. So the zero of these shifts is unsure by about that much, and those from the blank were mostly more negative than the measured ones.", "threshold_shift_of_all_cells_V": {"mean": -0.688, "standard_error": 0.084, "cells": 128, "mean_from_the_stack_with_no_layer": -0.423}, "r2SCAN": {"vacuum_step_hafnia_less_silica_eV": -0.732, "slab_gap_eV": 3.34, "highest_filled_state_shares": {"O": 0.93, "Si": 0.0, "Hf": 0.07, "Yb": 0.0, "Ba": 0.0}, "lowest_empty_state_shares": {"O": 0.19, "Si": 0.0, "Hf": 0.77, "Yb": 0.04, "Ba": 0.0}, "threshold_shift_V": -0.359, "largest_force_left_eV_per_angstrom": 0.089, "dopants": {"Ba": {"effective_coordination_number": 5.93, "oxygen_bond_angstrom": 2.818, "share_of_its_oxygens_on_Si": 0.64, "share_of_its_oxygens_on_Hf": 0.55}, "Yb": {"effective_coordination_number": 5.14, "oxygen_bond_angstrom": 2.222, "share_of_its_oxygens_on_Si": 0.42, "share_of_its_oxygens_on_Hf": 0.67}}, "Si_O_Si_bridges": 41, "oxygens_on_one_Si": 14, "O_O_bonds": 0}, "structure_from_the_learned_potentials": {"cell_angstrom": [10.5, 10.5, 29.0], "elements": "O O O Si O O Si Si O O O O O O Si O O Si Si O O O Si O O Si Si Si Si O O O Si Si O O O O O O O O O Si O Si O O O O O O Si Si Si O Si O Si O Si O O Si O Si Si O O O O O O O Hf Hf O O O Hf O O O Hf O Hf Hf O O O O Hf O Hf O O Hf O Hf O Hf O O Hf O Hf O O O O O O Hf O O O O Hf Hf Hf O O O O O Hf O Hf O O O Hf Hf Hf O O Hf O Hf O O O O O Yb Yb O O Yb O O O Ba O Ba Yb O Yb O O O Yb O", "tags": "0101010001001100011110011111000000101000011100110011001110000000111100112121111221111222211111112111122221221222211122112221111212112112212211211111111111111111111", "positions_angstrom": [[1.491, 1.993, 8.663], [1.939, 4.283, 10.08], [9.067, 2.102, 5.157], [5.324, 7.906, 11.704], [9.126, 8.83, 7.314], [2.904, 9.223, 18.315], [10.117, 4.784, 8.039], [3.852, 3.66, 6.326], [1.049, 8.034, 7.381], [4.773, 8.373, 10.229], [8.272, 7.332, 5.314], [5.706, 0.946, 7.884], [7.114, 2.131, 9.673], [0.328, 10.159, 8.766], [5.2, 6.271, 6.94], [8.322, 10.027, 5.119], [3.523, 3.583, 7.886], [1.101, 0.722, 9.683], [3.035, 1.439, 13.971], [10.469, 3.845, 12.069], [8.881, 9.132, 12.112], [2.605, 4.09, 5.414], [10.39, 8.672, 8.317], [2.623, 0.134, 10.053], [0.79, 6.164, 11.444], [6.47, 1.824, 11.143], [7.708, 9.84, 11.294], [0.538, 4.666, 10.839], [1.323, 4.971, 5.788], [8.034, 4.657, 5.511], [4.728, 7.453, 5.934], [4.507, 6.543, 8.388], [7.152, 0.854, 8.635], [3.943, 8.838, 6.23], [2.424, 7.39, 9.775], [4.949, 4.838, 6.236], [9.953, 4.737, 9.626], [9.481, 3.463, 7.334], [6.614, 1.457, 5.438], [8.233, 0.871, 7.416], [0.058, 4.29, 5.048], [7.513, 10.067, 9.67], [3.123, 0.941, 12.443], [3.792, 7.85, 9.054], [1.112, 4.947, 7.416], [1.286, 8.006, 5.769], [0.282, 1.168, 10.978], [3.591, 2.528, 10.298], [4.82, 10.1, 5.804], [6.773, 6.34, 7.202], [6.05, 3.03, 12.094], [10.304, 7.78, 9.661], [9.26, 3.594, 5.717], [5.319, 1.043, 6.294], [2.596, 3.11, 9.126], [6.019, 6.46, 11.736], [3.65, 1.017, 10.924], [9.29, 6.03, 7.399], [9.034, 8.709, 5.69], [0.013, 8.662, 5.04], [8.076, 6.075, 6.318], [2.578, 8.879, 5.38], [1.52, 6.485, 5.291], [8.101, 0.973, 5.793], [6.433, 9.098, 12.078], [1.889, 6.604, 15.814], [1.092, 7.596, 10.68], [1.217, 8.696, 11.798], [3.565, 8.89, 7.809], [4.25, 2.17, 5.898], [4.152, 7.945, 12.827], [7.66, 0.911, 11.899], [6.869, 5.408, 23.253], [8.308, 3.034, 13.719], [4.157, 5.645, 23.353], [7.427, 6.114, 19.417], [9.756, 0.177, 14.273], [2.561, 1.124, 19.997], [6.28, 0.758, 14.683], [4.274, 1.742, 23.392], [8.181, 0.293, 23.395], [9.776, 2.882, 16.085], [6.157, 5.655, 17.923], [9.768, 1.43, 19.51], [1.698, 7.952, 14.872], [6.939, 7.335, 22.567], [1.375, 3.601, 21.784], [5.236, 7.358, 23.786], [10.455, 3.525, 23.372], [1.475, 5.243, 14.98], [7.927, 5.788, 16.016], [9.03, 7.54, 16.667], [1.406, 4.183, 17.55], [2.344, 2.452, 18.459], [8.334, 1.362, 20.976], [0.841, 6.737, 17.118], [9.532, 9.115, 23.188], [1.165, 6.991, 19.899], [0.451, 5.145, 19.021], [1.967, 3.93, 19.892], [7.076, 9.905, 18.124], [7.998, 8.093, 23.96], [8.284, 6.218, 21.422], [9.148, 5.145, 22.947], [5.664, 1.992, 21.96], [4.062, 10.418, 19.399], [2.688, 2.152, 22.311], [4.868, 5.432, 21.538], [7.08, 4.223, 19.992], [2.303, 5.058, 22.79], [2.952, 0.034, 23.552], [8.456, 9.049, 21.478], [6.359, 3.914, 21.805], [4.26, 1.713, 18.301], [3.319, 9.546, 21.172], [5.972, 7.887, 15.135], [10.231, 6.805, 23.433], [4.147, 8.972, 23.022], [1.17, 3.418, 15.708], [6.457, 2.761, 14.203], [4.605, 3.692, 23.867], [5.465, 0.053, 23.513], [7.992, 3.332, 22.851], [9.143, 7.751, 14.658], [0.354, 10.155, 19.961], [4.751, 1.448, 16.318], [9.083, 5.82, 18.349], [9.359, 1.837, 22.729], [3.4, 0.198, 14.991], [0.18, 0.387, 23.34], [3.562, 6.629, 15.98], [5.864, 6.056, 15.963], [6.801, 0.152, 21.887], [1.098, 8.732, 18.814], [5.865, 4.798, 14.416], [2.85, 7.385, 23.248], [1.661, 0.256, 21.819], [6.336, 2.817, 16.35], [1.267, 6.862, 22.041], [5.772, 8.806, 21.619], [0.314, 1.925, 21.241], [0.052, 5.14, 21.274], [0.809, 8.831, 22.156], [6.098, 0.004, 19.793], [8.184, 3.782, 17.293], [9.794, 0.535, 16.402], [7.646, 7.986, 18.376], [8.388, 0.984, 18.05], [3.854, 8.55, 14.787], [8.081, 9.47, 16.316], [4.233, 2.504, 14.278], [10.327, 9.076, 17.326], [8.273, 5.604, 13.024], [5.344, 10.178, 17.22], [4.084, 4.898, 12.367], [0.117, 8.859, 13.527], [9.707, 3.409, 19.002], [7.418, 9.458, 14.305], [5.246, 0.754, 10.922], [1.506, 2.074, 14.114], [0.73, 1.365, 17.896], [9.934, 1.879, 12.784], [2.847, 2.459, 16.428]]}, "structure_after_r2SCAN": {"cell_angstrom": [10.5, 10.5, 29.0], "elements": "O O O Si O O Si Si O O O O O O Si O O Si Si O O O Si O O Si Si Si Si O O O Si Si O O O O O O O O O Si O Si O O O O O O Si Si Si O Si O Si O Si O O Si O Si Si O O O O O O O Hf Hf O O O Hf O O O Hf O Hf Hf O O O O Hf O Hf O O Hf O Hf O Hf O O Hf O Hf O O O O O O Hf O O O O Hf Hf Hf O O O O O Hf O Hf O O O Hf Hf Hf O O Hf O Hf O O O O O Yb Yb O O Yb O O O Ba O Ba Yb O Yb O O O Yb O", "tags": "0101010001001100011110011111000000101000011100110011001110000000111100112121111221111222211111112111122221221222211122112221111212112112212211211111111111111111111", "positions_angstrom": [[1.491, 1.993, 8.663], [1.985, 4.338, 10.026], [9.067, 2.102, 5.157], [5.348, 7.989, 11.661], [9.126, 8.83, 7.314], [3.004, 9.428, 17.99], [10.117, 4.784, 8.039], [3.852, 3.66, 6.326], [1.049, 8.034, 7.381], [4.779, 8.445, 10.19], [8.272, 7.332, 5.314], [5.706, 0.946, 7.884], [7.167, 2.16, 9.615], [0.325, 10.155, 8.765], [5.2, 6.271, 6.94], [8.322, 10.027, 5.119], [3.523, 3.583, 7.886], [1.127, 0.71, 9.665], [3.111, 1.531, 13.834], [10.641, 3.886, 12.072], [8.951, 9.177, 12.02], [2.605, 4.09, 5.414], [10.39, 8.672, 8.317], [2.658, 0.12, 9.971], [0.825, 6.214, 11.423], [6.496, 1.866, 11.07], [7.764, 9.871, 11.221], [0.607, 4.714, 10.817], [1.323, 4.971, 5.788], [8.034, 4.657, 5.511], [4.728, 7.453, 5.934], [4.507, 6.543, 8.388], [7.152, 0.854, 8.635], [3.943, 8.838, 6.23], [2.448, 7.358, 9.736], [4.949, 4.838, 6.236], [9.984, 4.737, 9.632], [9.481, 3.463, 7.334], [6.614, 1.457, 5.438], [8.233, 0.871, 7.416], [0.058, 4.29, 5.048], [7.539, 10.063, 9.612], [3.181, 0.844, 12.378], [3.809, 7.861, 9.044], [1.112, 4.947, 7.416], [1.286, 8.006, 5.769], [0.321, 1.172, 10.961], [3.571, 2.523, 10.299], [4.82, 10.1, 5.804], [6.773, 6.34, 7.202], [6.065, 3.115, 11.94], [10.31, 7.754, 9.634], [9.26, 3.594, 5.717], [5.319, 1.043, 6.294], [2.598, 3.112, 9.12], [6.016, 6.535, 11.654], [3.684, 0.99, 10.858], [9.29, 6.03, 7.399], [9.034, 8.709, 5.69], [0.013, 8.662, 5.04], [8.076, 6.075, 6.318], [2.578, 8.879, 5.38], [1.52, 6.485, 5.291], [8.101, 0.973, 5.793], [6.495, 9.146, 12.008], [2.026, 6.756, 15.612], [1.123, 7.614, 10.626], [1.278, 8.773, 11.667], [3.565, 8.89, 7.809], [4.25, 2.17, 5.898], [4.205, 8.088, 12.796], [7.691, 0.944, 11.827], [6.998, 5.596, 22.923], [8.323, 3.203, 13.479], [4.286, 5.833, 23.023], [7.54, 6.3, 19.141], [9.782, 0.293, 14.101], [2.67, 1.298, 19.678], [6.36, 0.92, 14.521], [4.402, 1.93, 23.063], [8.31, 0.481, 23.065], [9.878, 3.058, 15.781], [6.222, 5.885, 17.698], [9.905, 1.638, 19.224], [1.844, 8.136, 14.723], [7.067, 7.523, 22.237], [1.504, 3.789, 21.454], [5.364, 7.546, 23.456], [10.583, 3.713, 23.042], [1.645, 5.41, 14.736], [8.004, 5.934, 15.778], [9.13, 7.706, 16.473], [1.49, 4.358, 17.267], [2.48, 2.663, 18.184], [8.47, 1.541, 20.662], [0.971, 6.88, 16.91], [9.66, 9.303, 22.858], [1.31, 7.178, 19.604], [0.576, 5.347, 18.725], [2.096, 4.138, 19.585], [7.19, 10.078, 17.881], [8.126, 8.281, 23.63], [8.413, 6.406, 21.092], [9.276, 5.332, 22.617], [5.793, 2.179, 21.63], [4.176, 10.597, 19.093], [2.816, 2.339, 21.981], [4.996, 5.62, 21.208], [7.215, 4.398, 19.673], [2.432, 5.245, 22.46], [3.08, 0.222, 23.222], [8.585, 9.236, 21.148], [6.488, 4.101, 21.475], [4.398, 1.909, 18.068], [3.438, 9.733, 20.846], [6.11, 8.054, 14.974], [10.359, 6.992, 23.103], [4.275, 9.16, 22.692], [1.283, 3.592, 15.466], [6.502, 2.929, 14.014], [4.733, 3.88, 23.538], [5.594, 0.24, 23.183], [8.121, 3.52, 22.521], [9.273, 7.892, 14.495], [0.48, 10.356, 19.629], [4.869, 1.626, 16.122], [9.193, 6.015, 18.062], [9.487, 2.025, 22.4], [3.502, 0.37, 14.928], [0.308, 0.575, 23.01], [3.694, 6.781, 15.818], [5.952, 6.22, 15.761], [6.93, 0.34, 21.557], [1.226, 8.907, 18.529], [5.916, 4.929, 14.236], [2.979, 7.573, 22.918], [1.789, 0.443, 21.489], [6.454, 2.99, 16.142], [1.395, 7.05, 21.711], [5.9, 8.994, 21.29], [0.446, 2.122, 20.925], [0.174, 5.324, 20.952], [0.937, 9.019, 21.826], [6.208, 0.209, 19.516], [8.31, 3.947, 17.033], [9.913, 0.708, 16.19], [7.755, 8.169, 18.156], [8.51, 1.147, 17.807], [4.001, 8.746, 14.752], [8.196, 9.636, 16.121], [4.307, 2.628, 14.018], [10.461, 9.231, 17.044], [8.293, 5.802, 12.89], [5.438, 10.334, 17.01], [4.06, 4.987, 12.289], [0.236, 8.998, 13.413], [9.832, 3.606, 18.704], [7.536, 9.647, 14.136], [5.29, 0.778, 10.832], [1.584, 2.141, 13.971], [0.861, 1.592, 17.595], [9.946, 1.99, 12.698], [3.012, 2.709, 16.186]]}, "run_times": ["melt and quench of 2 cells with the learned potential PET-MAD, 64 runs (163 atoms): 3,443 to 9,035 s each on 4 vCPUs (AMD EPYC, Intel Xeon).", "r²SCAN relaxation in VASP, 128 runs (163 atoms): 1,469 to 5,126 s each on 16 vCPUs (AMD EPYC, Intel Xeon).", "HSE06 single point in VASP, 4 runs (163 atoms): 1,320 to 2,649 s each on 16 vCPUs (AMD EPYC, Intel Xeon)."]}